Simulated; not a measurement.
{"formula": "DyNiSb", "space_group": "F-43m", "property": "the gap in a hybrid whose exact exchange follows the crystal's screening at every distance", "method": {"name": "a range-separated dielectric-dependent hybrid, starting from the crystal as relaxed in r²SCAN", "program": "dft", "run_in": "DD-RSH-CAM", "in_general": "DD-RSH-CAM (Chen et al., 2018, Phys. Rev. Materials 2, 073803) has full exact exchange at short range, and at long range a share 1/ε∞, by r²SCAN. Elements beyond Ni bring spin–orbit coupling, except beside some lanthanides. Zero-point motion is omitted. On 37 semiconductors without O or Cu, at measured cells, its mean error was 0.16 eV, and plain HSE06's 0.22. Many oxides' gaps are 0.5 to 1 eV too wide. The DFT code gives the permittivity, the screening and the levels. Our own scripts fit the range, and find the band edges, taking levels between the k-mesh's points from a like hybrid of shorter range.", "caveats": ["Where a band edge is made of d levels whose shell isn't full, DD-RSH-CAM's gap can be far too wide: by 1 to 3 eV in the monoxides from MnO to NiO (Liu et al., 2020, J. Phys.: Condens. Matter 32, 015502). In our tests it is 0.7 eV too wide in TiO₂, whose shell is empty, and in LiCoO₂, whose cobalt has no moment, it is 6.5 eV where HSE06 gives 4.2.", "Our PAW files hold the 4f electrons of Dy in the core, as those of a trivalent ion, so its 4f moments and levels are left out unless a method treats that shell by name."]}, "notes": ["The DFT code calculated the crystal as relaxed in r²SCAN, with no atom moved, and made its orbitals self-consistent in the dielectric-dependent hybrid DD-RSH-CAM. Here its share of exact exchange falls from 100% at short range to 6.0% at long range, and the rest is PBE's. The share is half way down when two electrons are 0.36 Å apart.", "The share at long range is the inverse of the electronic permittivity, which by perturbation theory in r²SCAN is 16.8.", "The 4f electrons of Dy are held in the core, so this is the gap between the other bands, and any 4f level inside it is missed. The hybrid's stated error wasn't measured on such crystals.", "Where a band edge is made of d levels whose shell isn't full, DD-RSH-CAM's gap can be far too wide: by 1 to 3 eV in the monoxides from MnO to NiO (Liu et al., 2020, J. Phys.: Condens. Matter 32, 015502). In our tests it is 0.7 eV too wide in TiO₂, whose shell is empty, and in LiCoO₂, whose cobalt has no moment, it is 6.5 eV where HSE06 gives 4.2."], "values": {"band_gap_by_DD-RSH-CAM_in_eV": 0.2, "excess_of_the_least_direct_gap_over_the_band_gap_by_DD-RSH-CAM_in_eV": 1.15, "electronic_permittivity_by_r²SCAN": 16.8, "inverse_range_of_the_screening_in_Å⁻¹": 1.33}, "structure": {"cell": {"a": 6.309}, "sites": [["Dy", "4a", 0, 0, 0], ["Ni", "4c", 0.25, 0.25, 0.25], ["Sb", "4b", 0.5, 0.5, 0.5]], "relaxed_in": "r²SCAN", "starting_structure": "a measured one from the Crystallography Open Database"}, "notes_on_the_results": {"notes": ["The inverse range, μ = 1.33 Å⁻¹, is fitted to the screening, as calculated at 258 wavevectors in the random-phase approximation on r²SCAN's bands.", "Band gap in DD-RSH-CAM, without spin–orbit coupling: 0.20 eV, indirect, from Γ to X. The least direct gap is 1.35 eV, at a point near k = (0.17, 0.06, 0). Here k is in the reciprocal axes of the conventional cell.", "The DFT code can't include spin–orbit coupling with that core, and with Sb present the coupling may narrow the gap by some tenths of an eV or more."]}, "run_times": {"this_calculation": ["r²SCAN DFPT permittivity and Born charges with their ground state (3 atoms, 7×7×7 k-mesh, 10×10×10 non-uniform k-mesh for the field's response in a reduced basis): 78 s on 4 vCPUs (Intel Xeon).", "RPA@r²SCAN dielectric matrix at one q-point with its ground state (3 atoms, 2×2×2 k-mesh, 564 empty bands, 150 eV screening cutoff): 6 s on 4 vCPUs (Intel Xeon).", "DD-RSH-CAM single point (3 atoms, 6×6×6 k-mesh): 12 s on 16 vCPUs (AMD EPYC).", "DD-RSH-CAM's screened stand-in single point with band energies (3 atoms, 6×6×6 k-mesh, bands at 1 k-point): 22 s on 16 vCPUs (Intel Xeon).", "Together these used 15 vCPU-minutes."]}}